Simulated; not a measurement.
{"property": "binding of a point defect to a dislocation", "host": "AlN", "host_structure": "wurtzite", "dislocation": "perfect basal screw dislocation", "burgers_vector": "1/3⟨11-20⟩, 3.11 Å long", "line": "⟨11-20⟩", "form": "shuffle set, in the middle of a six-membered ring (rings as seen along the line)", "defect": "interstitial N", "series": ["Interstitials at the perfect basal screw dislocation (shuffle set) in AlN, by defect", "Interstitial N at the dislocations of AlN, by dislocation"], "definition": "The defect's energy in the perfect crystal less that at its best place found at the core, each over the same cell without it, so that a positive value means attraction. The defect is defined by the atoms added and removed, and may take any shape. The main value has the Fermi level at the middle of each method's own gap, and on each side the charge that HSE06 makes stable there, among those found. The cores' own bands keep their filling.", "cell": "A periodic cell of 576 atoms, 12.4 Å long along the line, has two straight dislocations of opposite sign. Each lies 15 Å from the nearest other, and the cell was strained to cancel its mean stress, except along the line. They were begun undissociated, and the cell is too small for widely split partials. One dislocation takes the defect.", "method": "Plane-wave PAW DFT in our DFT code, at 0 K, with no vibrations or spin–orbit coupling. Every run has a cutoff of 330 eV (the middle of its fade, and below the program's default for many elements) and Gaussian smearing of 0.01 eV. r²SCAN relaxed the structures, at its own lattice. The values in HSE06 and a dielectric-dependent r²SCAN hybrid (23.6% exact exchange, which is 1/ε∞ in r²SCAN) are single points on those. Each supercell's energy follows our DFT code's search for lower electronic states, magnetic ones included. The reference is a perfect supercell of 576 atoms with the same length along the line. Forces are under 0.02 eV/Å, at the k-point (¼, ¼, ¼). Charged cells have Kumagai and Oba's correction, with r²SCAN's static permittivity (a mean of 8.2), and the two cells are aligned by the potential at the atoms farthest from the cores. A charge counts only where our own test finds its carriers bound to the defect, and not spread through the cell or along a core. A carrier that only a hybrid's own relaxation would trap is missed.", "search": "At the core the learned potential PET-MAD made 96 relaxations, from unlike hollows and other places and from random leaps. At each charge of the main search another learned potential relaxed 76 starts. In 320 more in all, the interstitial had changed places with a near atom. DFT relaxed 37 structures: the lowest of those, and at other charges its own lowest and some with a bond opened. The perfect crystal was searched likewise, with 32 in DFT.", "known_errors": "This kind of calculation missed its small check against measurements. In Si, r²SCAN binds neutral O 44% and neutral B 90% more strongly than measured, and neutral Au 53% more weakly, though measurements average over sites. A weaker check of sites, mostly against images of nitride alloys, passed with 9 of 10: in eight cases in GaN, AlN and diamond (four from one experiment) r²SCAN puts the solute on the observed side of the core, as its size alone would, and in GaN it picks the dislocation that gathers more Al, but not the one that gathers more Mg. Binding energies in other hosts, and the charge levels, are unchecked. In 15 repeats, a cell with 1.8 times the atoms changed r²SCAN's binding by 0.025 eV (3%) on average, and by up to 0.08 eV (20%) for a charged dopant in GaAs. In 5, a longer line changed it by 0.016 eV (1%) on average. In 29 random cases, two searches from different seeds, one twice as wide and neither with exchanges of atoms, gave main values within 0.05 eV in 25. For a vacancy and an interstitial in SiC they differed by 0.6 and 0.7 eV (19 and 66%). In 6 cases the energy at some charge differed by over 0.1 eV, so the other charges and the levels are less sure. On 67 bindings in 14 semiconductors, r²SCAN in VASP differed by 0.024 eV (2%) on average, and at most by 0.18 eV (43%), for Cu in InP. That leaves out five in which VASP ended in another spin state, and those in which it gave no value. In 58 tests of r²SCAN, PBEsol and RPBE on small cells, these settings gave forces within 0.5% of those at 600 eV with the default cores.", "charge": {"at_the_core": -1, "in_the_perfect_crystal": -1}, "binding_energy_eV": {"r²SCAN": 3.84, "HSE06": 3.83, "dielectric-dependent r²SCAN hybrid": 3.92}, "agreement": "All find attraction. They span 0.09 eV, or 2% of their mean size.", "by_charge": {"+3": {"r²SCAN at the core": "a central Al with 4 N at 1.79–1.94 Å, 0.0 μB", "r²SCAN in the perfect crystal": "1 Al + 4 N at 1.07–1.94 Å from the defect's middle, 0.0 μB, and metastable, as freeing carriers to a band gains 0.44 eV"}, "+2": {"r²SCAN at the core": "a central Al with 4 N at 1.79–1.90 Å, 1.0 μB", "r²SCAN in the perfect crystal": "2 N + 1 Al at 0.86–1.50 Å from the defect's middle, 1.0 μB", "binding_eV": {"r²SCAN": 3.38, "HSE06": 3.59}}, "+1": {"r²SCAN at the core": "a central N with 2 N + 2 Al at 1.52–2.05 Å, 0.0 μB", "r²SCAN in the perfect crystal": "2 N at 0.58–0.70 Å from the defect's middle, 2.0 μB", "binding_eV": {"r²SCAN": 2.51, "HSE06": 2.66}}, "0": {"r²SCAN at the core": "a central N with 1 N + 3 Al at 1.35–2.07 Å, 1.0 μB", "r²SCAN in the perfect crystal": "a central N with 1 N + 2 Al at 1.38–1.83 Å, 1.0 μB", "binding_eV": {"r²SCAN": 3.32, "HSE06": 3.28}}, "−1": {"r²SCAN at the core": "2 N + 1 Al at 0.68–2.09 Å from the defect's middle, 0.0 μB", "r²SCAN in the perfect crystal": "a central N with 1 N + 4 Al at 1.51–2.02 Å, 0.0 μB", "binding_eV": {"r²SCAN": 3.84, "HSE06": 3.83}}, "−2": {"r²SCAN at the core": "2 N + 1 Al at 0.78–1.92 Å from the defect's middle, 1.0 μB, but not stable while the clean core is neutral, so the core itself may hold these carriers", "r²SCAN in the perfect crystal": "a central N with 3 Al + 1 N at 1.77–2.09 Å, 1.0 μB, and metastable, as freeing carriers to a band gains 0.15 eV"}, "−3": {"r²SCAN at the core": "2 N + 3 Al at 0.67–1.94 Å from the defect's middle, 0.0 μB, but not stable while the clean core is neutral, so the core itself may hold these carriers", "r²SCAN in the perfect crystal": "a central N with 5 Al at 1.77–2.03 Å, 0.0 μB"}}, "charge_levels": {"about": "Transitions between the charges that count, in eV above the perfect crystal's valence edge, so with no shallow, hydrogen-like ones. HSE06 has only the charges that r²SCAN makes stable, or nearly so, in or near its gap, at the core or in the crystal. The core's are given only within the window in which the clean core stays neutral, as judged by the clean array's bands and by opening a bond to trap two carriers, with like trials of one. Here it's narrowed by a deeper trap, which separate runs found by relaxing a guest's charged form without the guest.", "r²SCAN": {"crystal's_gap": 4.91, "in_the_perfect_crystal": {"+2/+1": 0.01, "+1/0": 1.72, "0/−1": 2.15, "−1/−3": 4.37}, "window": [0.28, 4.6], "at_the_core": {"+2/+1": 0.88, "+1/0": 0.91, "0/−1": 1.62}, "binding_eV_with_the_Fermi_level_at_the_window's_ends": [3.1, 3.38]}, "HSE06": {"crystal's_gap": 5.59, "in_the_perfect_crystal": {"+3/+2": 0.17, "+2/+1": 0.52, "+1/0": 2.24, "0/−1": 2.72, "−1/−3": 4.97}, "window": [0.27, 5.17], "at_the_core": {"+3/+2": 0.63, "+2/+1": 1.46, "+1/0": 1.61, "0/−1": 2.18}, "binding_eV_with_the_Fermi_level_at_the_window's_ends": [3.96, 3.43]}}, "by_place": {"about": "r²SCAN's binding at each unlike place that it relaxed, with the charge −1 there and in the perfect crystal.", "columns": ["x from the core's middle (Å)", "y", "the clean site's volume (% over the crystal's)", "nearest atoms", "binding (eV)"], "rows": [[0.7, 0.9, 1.8, "2 N + 1 Al at 0.68–2.09 Å from the defect's middle", 3.84], [-0.5, -1.4, 2.2, "a central N with 1 N + 2 Al at 1.49–1.83 Å", 3.76], [-1.7, 0.9, 1.7, "2 N + 3 Al at 0.79–1.96 Å from the defect's middle", 3.62]]}, "structures_in_r²SCAN": {"about": "Of the main states. Atoms are given in Å from the middle of the defect, with z along the line, and at the core y normal to (0001). The crystal's nearest neighbours are 1.89 Å apart. An interstitial's clean site is the six nearest atoms of the clean cell.", "clean_core": {"period_ang": 3.11, "in_6.21_ang_of_line": {"rings_of_3_4_5_or_7_atoms": {}, "atoms_without_their_four_usual_neighbours": {}}, "shortest_and_longest_bonds_ang": {"Al–N": [1.84, 2.08]}, "least_and_greatest_bond_angle_deg": [91, 133]}, "at_the_core": {"ang_from_the_core's_middle": 1.2, "clean_site's_Voronoi_volume_percent_over_the_crystal's": 1.8, "electron's_potential_energy_at_the_clean_site_over_the_far_atoms'_eV": -0.31, "nearest_atoms": "2 N + 1 Al at 0.68–2.09 Å from the defect's middle", "host_atoms_that_moved_over_0.3_bonds": 1, "moment_added_to_the_cell_muB": 0.0, "charge_correction_eV": 0.12, "atoms": ["N 0.06 -0.04 -0.67", "N -0.05 0.11 0.80", "Al 0.24 -1.88 -0.89", "Al -1.72 0.81 1.11", "Al 1.28 0.76 -1.74", "Al 1.18 0.91 1.87", "Al -1.41 0.65 -1.98", "N -2.60 0.16 -0.39", "Al 0.18 -1.52 2.15", "N 1.20 -2.35 0.73", "Al -2.48 -1.70 0.06", "N 1.22 2.62 -1.22", "N -1.55 -2.37 -1.41", "N -1.57 2.70 0.84", "Al 0.24 3.21 0.40", "N 2.91 0.20 1.46", "N -1.54 -2.31 1.72", "N 0.27 0.15 -3.27", "N 0.19 0.29 3.37"]}, "in_the_perfect_crystal": {"nearest_atoms": "a central N with 1 N + 4 Al at 1.51–2.02 Å", "host_atoms_that_moved_over_0.3_bonds": 1, "moment_added_to_the_cell_muB": 0.0, "charge_correction_eV": 0.12, "atoms": ["N 0.06 0.17 0.10", "N -0.41 -1.03 -0.68", "Al 0.93 0.08 1.62", "Al 0.75 -0.05 -1.76", "Al -1.92 -0.06 -0.23", "Al -0.10 2.16 -0.16", "N 0.88 1.98 1.52", "N 0.81 1.87 -1.83", "N -2.00 1.86 -0.22", "Al -0.15 -2.76 -0.24", "N -0.09 -0.67 2.99", "N 2.64 -0.67 1.43", "N 2.55 -0.68 -1.72", "N -2.79 -0.68 1.35"]}}, "run_times": ["r²SCAN relaxation of the host alone in the dipole's cell, with a search for lower electronic states, in our DFT code (576 atoms): 324 s on 16 vCPUs (AMD EPYC).", "a search of a defect's sites and shapes, with the learned potential PET-MAD, 2 runs (576 atoms): 572 to 692 s each on 16 vCPUs (Intel Xeon).", "r²SCAN relaxation of the defect in the dipole's cell, with a search for lower electronic states, in our DFT code, 37 runs (577 atoms): 18 to 117 s each on one H100.", "relaxations with a learned potential, and not DFT, 25 runs (577 atoms): 13 to 47 s each on one shared H100.", "HSE06 single point of the defect in the dipole's cell, with a search for lower electronic states, in our DFT code, 6 runs (577 atoms): 31 to 43 s each on one H100.", "HSE06 single point of the host alone in the dipole's cell, with a search for lower electronic states, in our DFT code (576 atoms): 27 s on one H200.", "r²SCAN relaxation of carriers that the clean core traps, in the dipole's cell, with a search for lower electronic states, in our DFT code, 4 runs (576 atoms): 396 to 1,771 s each on 16 vCPUs (AMD EPYC, Intel Xeon).", "HSE06 single point of carriers that the clean core traps, in the dipole's cell, with a search for lower electronic states, in our DFT code (576 atoms): 1,418 s on 32 vCPUs (AMD EPYC).", "dielectric-dependent r²SCAN hybrid single point of the defect in the dipole's cell, with a search for lower electronic states, in our DFT code (577 atoms): 43 s on one H100.", "dielectric-dependent r²SCAN hybrid single point of the host alone in the dipole's cell, with a search for lower electronic states, in our DFT code (576 atoms): 50 s on one H200.", "r²SCAN relaxation of the host alone in the perfect supercell, with a search for lower electronic states, in our DFT code (576 atoms): 280 s on 16 vCPUs (AMD EPYC).", "r²SCAN relaxation of the defect in the perfect supercell, with a search for lower electronic states, in our DFT code, 32 runs (577 atoms): 18 to 113 s each on one H100.", "HSE06 single point of the defect in the perfect supercell, with a search for lower electronic states, in our DFT code, 6 runs (577 atoms): 31 to 41 s each on one H100.", "HSE06 single point of the host alone in the perfect supercell, with a search for lower electronic states, in our DFT code (576 atoms): 33 s on one H100.", "dielectric-dependent r²SCAN hybrid single point of the defect in the perfect supercell, with a search for lower electronic states, in our DFT code (577 atoms): 42 s on one H100.", "dielectric-dependent r²SCAN hybrid single point of the host alone in the perfect supercell, with a search for lower electronic states, in our DFT code (576 atoms): 37 s on one H200."]}